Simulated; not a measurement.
{"property": "XPS core-level shifts at a defect", "host": "monoclinic HfO₂", "formula": "HfO2", "space_group": "P2_1/c", "defect": "Y on a site of Hf next to an interstitial H", "symbol": "Y_Hf–H_i(0)", "charge": 0, "series": ["Core-level shifts of Y in monoclinic HfO₂", "Core-level shifts of the host's atoms around a guest on a site of Hf next to an interstitial H in monoclinic HfO₂"], "method": "Every value is calculated by DFT, and not measured, in the plane-wave PAW program VASP 6.6.1. The cell has 144 sites, on a lattice from r²SCAN in our DFT code, with one mean-value k-point, a cutoff of 410 eV and the PAW files H, Hf_sv_GW, O and Y_sv. The start is the lowest state of this charge in an earlier search of many sites, shapes and spins, in r²SCAN and HSE06. Its relaxation is in the meta-GGA r²SCAN, as a closed shell. That state's bonds, charges and core levels are used to choose at most three atoms, within 5.5 Å of the defect. On that structure, r²SCAN, the screened hybrid HSE06 and the GGA PBEsol give each one's binding energy as the difference of two total energies (ΔSCF), without and with a whole core hole. Its electron leaves the cell, the valence electrons relax, and the atoms and the other core electrons are held. The hole has no spin, and there is no spin–orbit coupling. Such an energy holds a constant of the PAW file, so only its shift is given, from a reference in the same supercell. Our own code aligns each cell with the perfect one by its far atoms' core levels, and takes out the potential of a charged defect's images, as Kumagai and Oba's point charges (Phys. Rev. B 89, 195205) in the crystal's calculated static permittivity. Bader charges are from critic2, with the smooth valence density summed in the whole density's basins, so they can differ from all-electron ones. The warm-ups start from neutral atoms' density, which in a charged cell draws a harmless warning from VASP's mixer (BRMIX).", "definitions": "A positive shift is to a higher binding energy. It's that between two peaks of one sample, with one Fermi level, in the limit of few defects. A defect that moves the Fermi level also moves all the peaks together, which isn't counted. A charged defect's own potential is counted, with no screening by free carriers or by a nearby defect of the other sign. The initial-state part is from the Kohn–Sham core level in the ground state, and the screening part is the rest, which is negative where the electrons screen the hole better than at the reference. The final state is the one that an SCF with a closed shell reached, and there are no satellites, widths or intensities. Few atoms lie beside a dilute defect, so a shift doesn't show that its peak could be seen. A small v is a vacancy.", "lab_check": "This method missed its lab check, whose mark was a mean miss of 25%. On 36 shifts of a host's atom with one or two known bonds changed, r²SCAN's mean miss was 0.63 eV, or 56% of the measured shifts' mean size (59% in HSE06 and 52% in PBEsol). Of the 34 that were measured at 0.3 eV or more, it gave 33 the right sign and 1 almost no shift, but it gave the smaller shift of Si–H in silicon the wrong sign. All are lines of O, C, Si, Ge or As, so no metal's line was checked, and none was measured at a lone defect in a bulk crystal. They are of the same bond at a surface, at an interface or in a film, where its strain, screening and charge differ. Our shift was too large in 13 of the 14 where our defect was charged (mostly O–H), and too small in 15 of the 22 where it was neutral. On 6 shifts between two forms of a guest, mostly in heavily doped or implanted samples, r²SCAN's mean miss was 2.55 eV (89%), with every sign right. Most of that miss is from two shifts in SiO₂ between forms of opposite charge, which it made about 2.5 times too large.", "known_error": "In our tests in r²SCAN, a cell about twice as large moved 35 shifts at 16 charged defects by a mean 0.02 eV (1.5% of their mean size) and at most 0.08, and 12 shifts at 6 neutral ones by a mean 0.04 eV (6%) and at most 0.15, at a deep defect in silicon. A cutoff of 600 eV with harder PAW files for the light elements moved 20 shifts by a mean 0.01 eV (0.7%). Like atoms' core levels in the perfect cells differ by up to 0.04 eV, and mostly by under 0.01, so a shift of under 0.1 eV means little. Searching 61 defects again, with three times the random moves, found a lower state at 7 of their 183 stable charges (4%).", "notes": ["H has no core level.", "In our tests on a few gas molecules, this PAW file for Hf, with its frozen core, made Hf 4f shifts from the HfO₂ molecule's line about 0.3 eV (19%) larger than all-electron ΔSCF's in PySCF."], "lines": [{"line": "Y 3d", "atom": "Y2", "which": "the defect's own Y", "neighbours_in_r²SCAN": "7 O at 2.15 to 2.35 Å and 1 H at 2.71 Å", "Bader_charge_in_r²SCAN_e": 2.23, "against": "the line of Y_Hf(-1) in the same crystal", "shift_eV": {"r²SCAN": 0.44, "HSE06": 0.45, "PBEsol": 0.41}, "agreement_between_methods": "The three methods agree on the sign. They span 0.04 eV, or 9% of their mean size.", "parts_in_r²SCAN_eV": {"initial_state": 0.42, "screening": 0.02}, "alignment_and_images_included_in_r²SCAN_eV": 0.2, "reference_sites_in_r²SCAN": [{"neighbours": "7 O at 2.16 to 2.35 Å", "Bader_charge_e": 2.23}]}, {"line": "O 1s", "atom": "O3", "which": "an O that is bonded to H, and is on or near a site of its own, 1.0 Å from the nearest part of the defect", "neighbours_in_r²SCAN": "1 H at 0.98 Å, 2 Hf at 2.14 to 2.24 Å, 1 Y at 2.27 Å and 1 O at 2.57 Å", "Bader_charge_in_r²SCAN_e": -1.37, "against": "the line of O on the same kind of site in the perfect crystal", "shift_eV": {"r²SCAN": 2.13, "HSE06": 2.16, "PBEsol": 1.95}, "shift_from_the_mean_line_of_all_its_sites_eV": {"r²SCAN": 1.89, "HSE06": 1.9, "PBEsol": 1.72}, "agreement_between_methods": "The three methods agree on the sign. They span 0.21 eV, or 10% of their mean size.", "parts_in_r²SCAN_eV": {"initial_state": 1.37, "screening": 0.76}, "alignment_and_images_included_in_r²SCAN_eV": -0.03, "reference_sites_in_r²SCAN": [{"share": 0.5, "neighbours": "4 Hf at 2.14 to 2.25 Å", "Bader_charge_e": -1.35, "shift_from_the_mean_eV": 0.24}, {"is_this_atom's": true, "share": 0.5, "neighbours": "3 Hf at 2.04 to 2.14 Å", "Bader_charge_e": -1.29, "shift_from_the_mean_eV": -0.24}]}, {"line": "Hf 4f", "atom": "Hf11", "which": "the Hf whose bonds the defect changes most, or one of several such, which is on or near a site of its own, 2.3 Å from the nearest part of the defect", "neighbours_in_r²SCAN": "7 O at 2.08 to 2.18 Å and 1 H at 2.34 Å", "Bader_charge_in_r²SCAN_e": 2.63, "against": "the line of Hf in the perfect crystal", "shift_eV": {"r²SCAN": 0.19, "HSE06": 0.2, "PBEsol": 0.17}, "agreement_between_methods": "The three methods agree on the sign. They span 0.03 eV, or 16% of their mean size.", "parts_in_r²SCAN_eV": {"initial_state": 0.18, "screening": 0.01}, "alignment_and_images_included_in_r²SCAN_eV": -0.03, "reference_sites_in_r²SCAN": [{"neighbours": "7 O at 2.04 to 2.25 Å", "Bader_charge_e": 2.65}]}], "structure_in_r²SCAN": {"shape": "One H lies between the sites, with 1 O at 0.98 Å. One Y lies on a 7-fold site of Hf, with 7 O at 2.15 to 2.35 Å and 1 H at 2.71 Å. Those two atoms are 2.71 Å apart.", "largest_force_eV_per_Å": 0.02, "triplet_above_the_closed_shell_at_this_structure_and_k_point_eV": 4.71, "nearest_and_most_shifted_atoms": {"columns": "atom, x, y and z (Å from the defect's middle), Bader charge (e), and initial-state shift (eV; Hf 4f, O 1s and Y 3d) from its own site in the perfect crystal, or for one of the defect's own atoms from its reference", "rows": ["H1 -0.396 -1.294 0.058 +0.66 –", "Y2 0.396 1.295 -0.058 +2.23 +0.42", "O3 -0.779 -0.545 0.557 -1.37 +1.37", "O4 -1.375 -2.883 -0.321 -1.32 +0.14", "O5 -1.513 2.251 -0.331 -1.32 -0.29", "O6 1.081 2.764 1.445 -1.36 -0.21", "O7 0.979 -2.521 1.366 -1.36 +0.07", "O8 1.521 2.826 -1.285 -1.36 -0.11", "O9 -0.420 0.520 -2.041 -1.31 -0.28", "O10 2.006 0.031 -1.093 -1.37 -0.28", "Hf11 -2.708 -1.454 0.395 +2.63 +0.18", "O12 1.489 0.106 1.652 -1.36 -0.16", "O13 1.392 -2.437 -1.236 -1.36 -0.01", "Hf14 -0.062 -1.011 2.626 +2.64 +0.14", "O15 -1.838 -2.046 2.290 -1.30 -0.02", "Hf16 0.352 -4.015 -0.045 +2.64 +0.02", "O17 -3.710 -2.463 -1.232 -1.35 +0.17", "O18 -4.171 -2.549 1.379 -1.34 +0.20"]}, "references": {"Y_Hf(-1)": "One Y lies on a 7-fold site of Hf, with 7 O at 2.16 to 2.35 Å."}, "primitive_cell_Å": ["5.1136 0.0000 -0.0068", "0.0000 5.1816 0.0000", "-0.8647 0.0000 5.2237"], "supercell_matrix": [[-1, 2, -1], [1, 2, 1], [2, -1, -1]], "nearest_image_Å": 12.4}, "run_times": ["r²SCAN relaxation in VASP, with core levels and a triplet's single point, 2 runs (144 to 145 atoms): 783 to 1,050 s each on 16 vCPUs (AMD EPYC).", "r²SCAN relaxation of the perfect cell in VASP, with core levels and Bader charges (144 atoms): 341 s on 16 vCPUs (AMD EPYC).", "r²SCAN single point in VASP, and its Bader charges in critic2, 3 runs (144 to 145 atoms): 262 to 300 s each on 16 vCPUs (AMD EPYC, Intel Xeon).", "r²SCAN single points without a core hole and with each, in VASP, from a semilocal warm-up, 4 runs (144 to 145 atoms): 554 to 891 s each on 16 vCPUs (AMD EPYC).", "HSE06 single point without a core hole, in VASP, from a semilocal warm-up, 3 runs (144 to 145 atoms): 1,096 to 1,991 s each on 16 vCPUs (AMD EPYC, Intel Xeon).", "HSE06 single point with a core hole, in VASP, from a semilocal warm-up, 7 runs (144 to 145 atoms): 1,254 to 1,705 s each on 16 vCPUs (AMD EPYC, Intel Xeon).", "PBEsol single points without a core hole and with each, in VASP, from a semilocal warm-up, 4 runs (144 to 145 atoms): 370 to 743 s each on 16 vCPUs (AMD EPYC, Intel Xeon).", "PBEsol single point without a core hole, in VASP, from a semilocal warm-up (144 atoms): 222 s on 16 vCPUs (AMD EPYC)."]}